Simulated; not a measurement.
{"formula": "Nb3V2Mo3", "space_group": "Immm", "property": "orbital make-up of the electronic states", "method": {"name": "r²SCAN, with Löwdin's projections of the states", "program": "our DFT code", "known_error": "In our tests on 61 crystals, our DFT code and VASP agreed within 0.05 eV on a centre and 1 point on a share nine times in ten, but another choice of orbitals often changes a share by 10 to 60% of itself, and typically moves a centre by 0.1 eV, or by 0.3 for an early metal's d and 0.7 for a metal's p."}, "notes": ["Our DFT code projects the states on free atoms' orbitals, made orthogonal by Löwdin's method, and our own script averages over energy, so counts and shares are approximate.", "A shell's centre is the mean energy of the middle 80% of its filled states, over all its element's atoms, and its marks are the means around their 10% and 90% points. Its count includes its share of the bonds, so a formally empty shell has one too.", "Energies are from the Fermi level, and states are counted down to −17 eV. A shell may have gaps between its marks, so its centre is a mean and needn't be a level. Weight in a distant band can pull a mark far out, and the centre too.", "Densities of states are of both spins, and are converged to about 5%, except beside narrow peaks and in dips. Those at the Fermi level are averaged over about 0.1 eV, so beside a steep edge they take in its tail.", "The rest of the states lies in shells that aren't named, such as most elements' outer s, or in no orbital, as between the atoms. Most metals' empty p shells aren't projected on, so their neighbours' counts and shares take in part of that weight."], "structure": {"cell": {"a": 3.178, "b": 4.534, "c": 17.639}, "sites": [["Nb", "2a", 0, 0, 0], ["Nb", "4j", 0.5, 0, 0.3714], ["V", "4i", 0, 0, 0.246], ["Mo", "2c", 0.5, 0.5, 0], ["Mo", "4j", 0.5, 0, 0.1325]], "relaxed_in": "r²SCAN", "starting_structure": "a calculated one from the Alexandria database"}, "values": {"filled_shells": {"Nb 4d": {"electrons_per_atom": 4.2, "centre_eV": -2.12, "lower_mark_eV": -3.8, "upper_mark_eV": -0.6}, "V 3d": {"electrons_per_atom": 3.9, "centre_eV": -1.38, "lower_mark_eV": -3.1, "upper_mark_eV": -0.3}, "Mo 4d": {"electrons_per_atom": 5.3, "centre_eV": -2.07, "lower_mark_eV": -3.7, "upper_mark_eV": -0.6}}, "states_at_the_fermi_level_per_eV_per_atom": 0.78, "mean_states_per_eV_per_atom_in_ranges_from_the_fermi_level": {"−1.5 to 0 eV": 1.32, "−0.3 to 0 eV": 0.95, "0 to 0.3 eV": 0.72, "0 to 1.5 eV": 0.6}, "shares_at_the_fermi_level_percent": {"V 3d": 38, "Mo 4d": 24, "Nb 4d": 23, "the rest": 15}, "states_at_the_fermi_level_per_eV_per_atom_of_its_element": {"Nb 4d": 0.47, "V 3d": 1.18, "Mo 4d": 0.5}}, "ground_state": {"method": "r²SCAN", "program": "our DFT code", "energy_above_hull_meV_per_atom": 29, "magnetic_order": "none"}, "notes_on_the_results": {"notes": ["Within 1.5 eV of the Fermi level the density of states, per eV and atom and averaged over about 0.1 eV, is highest (1.71) at −0.75 eV. It stays above half of that from −2.38 to −0.08 eV, which reaches beyond those 1.5 eV. Within 1.5 eV of the Fermi level it is lowest (0.46) at +0.60 eV."]}, "run_times": {"this_property": ["Our DFT code, r²SCAN single point with density of states (8 atoms, 11×11×11 k-mesh, 21×21×21 k-mesh for the density of states): 54 s on 16 vCPUs (AMD EPYC)."]}}